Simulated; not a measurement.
{"material": "amorphous La₂Si₂O₇", "defect": "interstitial Al", "method": "These results are calculated by density functional theory, in the hybrid HSE06 unless a key names another functional. The film is modelled by 6 periodic cells, with no surface, which were chosen from 8 for a low energy, a wide gap and few dangling bonds. First the learned potential PET-MAD-S 1.6 quenched them from the melt at about 70 K/ps, with springs to keep hot anions from pairing. r²SCAN then aged each by keeping whichever of over 100 local disturbances lowered it, and r²SCAN+rVV10 relaxed it to zero stress. Plain r²SCAN then relaxed its atoms once more. Each site is a random hollow of a cell. The film only relaxes about the defect, and isn't melted or annealed with it, so an impurity that was there during growth may be bonded otherwise. The search can move the defect by a bond or more, and to another place at each charge. Our plane-wave PAW DFT code relaxed each charge at fixed volume and spin, first in r²SCAN (500 eV) from distorted starts and from the neighbouring charges' structures, and then in HSE06 (450 eV) from the best of those, at Γ. Spin–orbit coupling and zero-point motion are left out. Charged cells have Kumagai and Oba's correction, and vertical levels that of Gake et al., both in our own code, with the film's dielectric constants from perturbation theory in r²SCAN, at Γ in one to three of its cells.", "known_error": "In our tests, mostly on vacancies, H and main-group guests in oxides and nitrides, a site's thermodynamic level in HSE06 moved by 0.05 eV in VASP at the same structures (root mean square), by 0.2 in a cell four times as large, and by 0.2 with 60% more starts, which moved a mean of six sites by 0.1. Most hardly moved, and a few by 1 eV or more. Those starts moved HSE06's vertical levels by 0.4 eV, and formation energies in both HSE06 and r²SCAN by 0.2, apart from two sites in Si₃N₄. Where we compared them, HSE06's gaps of such cells lay from about 1.5 eV under measured ones (SiO₂ and AlN) to about 1 over (Nb₂O₅), so whether a level near an edge is in a real film's gap isn't settled.", "check_against_measurements": "In HSE06, eleven vertical levels in amorphous oxides were 0.9 eV from measured absorption, photoemission and detrapping energies (root mean square), which misses our bar of 0.6, though an absorption also has the attraction that these leave out. The error in a change was 1.2 eV, against 2.1 for predicting none. HSE06's thermodynamic levels in two silicate glasses failed against redox potentials in melts: under 80% of pairs were in order, and changes were worse than predicting none. A melt compensates each charge and these cells don't, and the errors follow the defect's charge, by about 1 eV for each unit.", "definitions": "A level is the Fermi level at which two relaxed charges are equal in energy, whatever barrier lies between them. A vertical level keeps the atoms of its first charge, and has no attraction between electron and hole. Each method's edges are its own highest filled and lowest empty levels of the same cell with nothing added. They can be tail states, and they and the film's own traps can lie on the miscoordinated atoms that a fast quench leaves. U is the level at which a charge gains an electron less that at which it loses one. It is given only at sites where every carrier is on or beside the defect, and the spin on the Al changes in both steps with no bond between anions made or broken, so its mean needn't be the difference of the mean levels. A carrier counts as spread if under about half of it lies in a sphere of 15 atoms' volume. So small a cell can't hold a shallow, hydrogen-like state. A state with no unpaired electron is spin-restricted. Each method has its own state of each charge, which is the lowest that it found, except that one with a spread carrier has to be 0.7 eV lower to count, and one with a carrier trapped elsewhere 0.5 eV. Charges that weren't tried can be lower, as the film itself can trap further carriers. A bond is any contact within 0.45 Å of the covalent radii's sum that no third atom bridges at over 80°. Formation energies have the Fermi level at the method's own valence edge, and exchange atoms with fcc Al. They leave out what the glass itself gained, where undoing the defect shows a gain. If the Al held all the change, its formal valence would be the charge. An atom's spin or share is that in its Voronoi cell.", "charges_tried": ["+3", "+2", "+1"], "site": "3 of 6", "place_angstrom": [1.65, 2.5, 8.85], "the_host_cells_atoms_by_number_of_bonds_in_r2scan": {"La": {"6": 5, "7": 5, "8": 8, "9": 2}, "O": {"2": 6, "3": 41, "4": 23}, "Si": {"4": 20}}, "structure_before_relaxing_made_from_the_r2scan_host": {"lattice_angstrom": [[11.81, 0.289, 0.08], [0.31, 12.136, 0.123], [0.08, 0.119, 11.095]], "positions_angstrom": {"La1": [2.9, 0.61, 9.01], "La2": [9.07, 11.28, 7.89], "La3": [2.31, 6.81, 6.13], "La4": [4.66, 9.2, 4.37], "La5": [11.25, 7.56, 8.66], "La6": [0.6, 5.82, 1.47], "La7": [6.81, 10.69, 10.8], "La8": [9.57, 10.45, 2.65], "La9": [7.9, 5.48, 3.85], "La10": [0.97, 10.53, 6.26], "La11": [8.56, 6.99, 11.6], "La12": [9.14, 1.71, 4.58], "La13": [5.06, 5.18, 8.79], "La14": [9.19, 1.2, 11.03], "La15": [0.87, 11.96, 1.95], "La16": [0.75, 3.51, 7.18], "La17": [2.43, 9.13, 9.3], "La18": [5.68, 0.38, 2.59], "La19": [8.43, 3.97, 7.58], "La20": [3.41, 3.12, 1.04], "O21": [3.61, 7.03, 4.22], "O22": [7.1, 0.71, 9.63], "O23": [8.94, 7.86, 9.38], "O24": [3.94, 8.6, 0.26], "O25": [1.64, 11.87, 4.22], "O26": [6.65, 7.6, 4.76], "O27": [5.0, 1.09, 6.69], "O28": [6.82, 0.6, 4.6], "O29": [8.92, 9.14, 4.76], "O30": [3.34, 6.92, 8.65], "O31": [2.51, 10.79, 0.04], "O32": [4.67, 9.29, 6.69], "O33": [6.91, 8.97, 8.21], "O34": [2.03, 9.01, 4.79], "O35": [6.86, 9.89, 3.4], "O36": [3.17, 5.23, 2.19], "O37": [11.98, 10.16, 3.12], "O38": [2.94, 4.69, 10.07], "O39": [4.77, 1.83, 10.42], "O40": [10.56, 5.8, 10.9], "O41": [9.24, 3.58, 9.91], "O42": [4.37, 11.6, 4.32], "O43": [10.91, 11.25, 0.69], "O44": [5.34, 5.19, 3.84], "O45": [10.7, 5.78, 3.21], "O46": [1.29, 7.5, 2.7], "O47": [10.44, 9.49, 6.88], "O48": [10.03, 0.85, 8.82], "O49": [5.5, 2.84, 2.14], "O50": [9.65, 4.89, 5.37], "O51": [5.05, 7.22, 2.17], "O52": [1.03, 3.55, 1.19], "O53": [6.73, 11.1, 6.85], "O54": [10.39, 2.67, 6.82], "O55": [5.1, 10.7, 8.98], "O56": [7.32, 4.92, 1.54], "O57": [7.09, 2.51, 0.25], "O58": [8.72, 7.52, 6.82], "O59": [2.34, 10.97, 8.01], "O60": [1.3, 5.56, 8.09], "O61": [6.45, 3.23, 8.85], "O62": [10.83, 12.27, 6.54], "O63": [1.3, 6.91, 10.31], "O64": [0.58, 4.98, 5.29], "O65": [9.18, 10.7, 10.1], "O66": [11.88, 3.7, 9.9], "O67": [11.14, 1.9, 0.81], "O68": [4.91, 10.83, 1.3], "O69": [2.7, 1.45, 5.34], "O70": [0.65, 1.19, 7.76], "O71": [4.4, 5.44, 6.44], "O72": [7.17, 6.17, 8.38], "O73": [11.66, 9.65, 9.78], "O74": [9.96, 8.83, 0.77], "O75": [7.87, 11.76, 1.43], "O76": [10.86, 7.32, 5.41], "O77": [6.65, 8.42, 11.42], "O78": [1.23, 8.38, 7.42], "O79": [2.95, 1.18, 2.58], "O80": [3.14, 2.72, 7.54], "O81": [4.57, 3.16, 5.2], "O82": [2.78, 9.71, 2.43], "O83": [7.78, 1.22, 6.79], "O84": [5.24, 6.3, 10.8], "O85": [10.06, 0.36, 3.17], "O86": [8.05, 2.83, 2.81], "O87": [6.83, 4.41, 5.77], "O88": [8.32, 7.65, 2.77], "O89": [1.84, 1.67, 10.84], "O90": [10.46, 5.19, 8.32], "Si91": [5.71, 10.0, 7.66], "Si92": [2.77, 0.45, 4.03], "Si93": [7.58, 8.55, 3.9], "Si94": [3.86, 2.16, 6.22], "Si95": [6.98, 3.34, 1.68], "Si96": [10.54, 10.11, 10.84], "Si97": [2.23, 5.96, 9.38], "Si98": [3.55, 10.04, 1.01], "Si99": [6.31, 2.08, 9.98], "Si100": [10.89, 1.29, 7.54], "Si101": [7.85, 7.6, 8.21], "Si102": [5.18, 7.51, 0.56], "Si103": [0.5, 2.51, 0.08], "Si104": [10.47, 4.58, 9.84], "Si105": [1.49, 8.96, 3.25], "Si106": [4.2, 6.11, 3.05], "Si107": [10.94, 5.74, 4.8], "Si108": [9.76, 8.39, 5.94], "Si109": [5.27, 4.61, 5.38], "Si110": [6.45, 0.54, 6.17], "Al111": [1.65, 2.5, 8.85]}}, "gap_in_hse06_ev": 5.94, "gap_in_r2scan_ev": 4.68, "levels": [{"charges": "+3/+2", "above_valence_edge_in_hse06_ev": 4.81, "below_conduction_edge_in_hse06_ev": 1.12, "above_valence_edge_in_r2scan_ev": 3.9}, {"charges": "+2/+1", "above_valence_edge_in_hse06_ev": 4.25, "below_conduction_edge_in_hse06_ev": 1.69, "above_valence_edge_in_r2scan_ev": 3.54}, {"charges": "+3/+1", "above_valence_edge_in_hse06_ev": 4.53, "below_conduction_edge_in_hse06_ev": 1.41, "above_valence_edge_in_r2scan_ev": 3.72}], "vertical_levels": [{"from_charge": "+2", "to_charge": "+3", "above_valence_edge_in_hse06_ev": 2.65, "below_conduction_edge_in_hse06_ev": 3.29}, {"from_charge": "+1", "to_charge": "+2", "above_valence_edge_in_hse06_ev": 0.25, "below_conduction_edge_in_hse06_ev": 5.69}], "u_by_charge_in_hse06_ev": {"+2": -0.57}, "states_in_hse06": [{"charge": "+3", "unpaired_electrons": 0, "lowest_of_the_charges_tried_at_fermi_levels": "below 4.53 eV", "formation_energy_in_r2scan_ev": -8.69, "correction_included_in_hse06_ev": 1.36, "bonds_of_the_added_Al": "O at 1.79, O at 1.82, O at 1.82, O at 1.83, O at 2.09 Å", "unpaired_electrons_tried_in_either_method": [0], "starts": {"HSE06": 3, "r²SCAN": 9}, "largest_force_ev_per_angstrom": 0.017, "relaxed_positions_of_atoms_that_moved_over_0.15_angstrom": {"La1": [3.46, 0.21, 9.26], "La2": [9.23, 11.68, 7.86], "La3": [2.39, 6.97, 6.01], "La4": [4.57, 9.35, 4.49], "La5": [11.14, 7.69, 8.64], "La6": [0.92, 5.89, 1.21], "La7": [7.17, 10.39, 10.88], "La8": [9.81, 10.27, 2.7], "La9": [7.61, 5.83, 4.12], "La11": [8.81, 6.96, 11.83], "La12": [9.02, 1.55, 4.41], "La13": [5.13, 5.38, 8.71], "La14": [9.16, 1.31, 11.23], "La16": [-0.23, 4.32, 6.14], "La18": [5.81, 0.23, 2.53], "La19": [8.2, 3.61, 7.86], "La20": [3.57, 3.06, 1.32], "O22": [7.12, 0.81, 9.79], "O26": [6.56, 7.84, 4.86], "O27": [4.89, 0.81, 6.73], "O29": [8.59, 9.62, 4.94], "O30": [3.26, 6.86, 8.41], "O31": [2.66, 10.74, -0.01], "O32": [4.61, 9.42, 6.8], "O33": [6.88, 8.73, 8.09], "O35": [6.57, 10.01, 3.35], "O37": [12.15, 10.09, 2.84], "O38": [2.63, 4.42, 9.32], "O39": [4.76, 1.78, 10.73], "O40": [10.67, 6.03, 10.68], "O41": [9.21, 3.8, 10.11], "O42": [4.42, 11.73, 4.27], "O44": [5.24, 5.08, 3.96], "O45": [10.75, 6.59, 2.5], "O46": [1.7, 7.63, 2.26], "O47": [10.42, 9.81, 6.83], "O48": [9.92, 1.59, 8.64], "O49": [5.68, 2.78, 2.37], "O50": [9.89, 5.55, 4.79], "O51": [5.23, 6.97, 2.15], "O52": [1.23, 3.51, 1.09], "O53": [6.85, 11.03, 6.93], "O54": [10.06, 2.83, 6.31], "O55": [5.37, 10.57, 9.1], "O56": [7.51, 4.86, 1.94], "O57": [7.03, 2.75, 0.23], "O58": [8.97, 7.65, 6.81], "O59": [2.32, 11.07, 8.16], "O60": [1.08, 5.6, 7.63], "O61": [6.15, 3.2, 8.93], "O62": [11.2, 12.56, 6.71], "O63": [1.3, 6.76, 10.02], "O64": [0.58, 5.88, 4.6], "O65": [9.38, 10.95, 9.94], "O66": [11.9, 3.89, 9.9], "O67": [11.3, 1.88, 0.72], "O68": [5.09, 10.87, 1.04], "O70": [0.47, 2.36, 7.54], "O72": [7.31, 6.05, 8.18], "O73": [11.73, 9.57, 9.93], "O74": [9.67, 9.05, 0.65], "O75": [8.05, 11.61, 1.46], "O76": [10.64, 8.11, 4.78], "O77": [6.72, 8.1, 11.33], "O79": [2.8, 1.24, 2.58], "O80": [3.12, 2.3, 7.78], "O81": [4.56, 3.0, 5.46], "O82": [3.01, 9.86, 2.43], "O83": [7.61, 1.3, 6.81], "O84": [4.9, 6.17, 10.81], "O85": [10.24, 0.23, 3.24], "O86": [8.29, 2.36, 2.4], "O88": [8.31, 7.96, 2.94], "O89": [1.81, 1.92, 10.21], "O90": [10.3, 5.14, 8.17], "Si93": [7.45, 8.84, 3.98], "Si94": [3.77, 1.93, 6.35], "Si95": [7.1, 3.3, 1.78], "Si97": [2.07, 5.88, 8.91], "Si98": [3.73, 10.02, 0.96], "Si99": [6.23, 2.12, 10.14], "Si100": [10.89, 1.84, 7.37], "Si101": [7.96, 7.51, 8.15], "Si102": [5.19, 7.34, 0.56], "Si104": [10.45, 4.72, 9.75], "Si105": [1.69, 8.98, 3.06], "Si107": [10.93, 6.62, 4.09], "Si108": [9.66, 8.8, 5.87], "Si109": [5.21, 4.47, 5.49], "Al111": [1.74, 2.95, 8.72]}}, {"charge": "+2", "unpaired_electrons": 1, "carriers": "on or beside the defect", "formation_energy_in_r2scan_ev": -4.79, "correction_included_in_hse06_ev": 0.63, "bonds_of_the_added_Al": "O at 1.80, O at 1.86, O at 1.91, O at 1.94 Å", "atoms_with_most_spin": [{"atom": "Al111", "spin": 0.43}, {"atom": "La16", "spin": 0.21, "from_the_added_atom_angstrom": 3.1, "bonds": "O at 2.37, O at 2.38, O at 2.38, O at 2.41, O at 2.55, O at 2.55 Å"}], "other_minima": [{"uncorrected_energy_over_this_in_hse06_ev": -0.48, "unpaired_electrons": 1, "carriers": "some trapped elsewhere in the film"}, {"uncorrected_energy_over_this_in_hse06_ev": -0.31, "unpaired_electrons": 1, "carriers": "some trapped elsewhere in the film"}], "unpaired_electrons_tried_in_either_method": [1], "starts": {"HSE06": 3, "r²SCAN": 15}, "largest_force_ev_per_angstrom": 0.026, "relaxed_positions_of_atoms_that_moved_over_0.15_angstrom": {"La1": [3.6, 0.1, 9.48], "La2": [9.31, 11.36, 7.85], "La3": [2.23, 6.99, 6.13], "La5": [11.01, 7.61, 8.64], "La6": [0.85, 5.81, 1.39], "La7": [7.08, 10.14, 11.06], "La8": [9.49, 10.6, 2.8], "La9": [7.73, 5.48, 4.22], "La10": [1.43, 10.76, 6.37], "La11": [8.64, 6.82, 11.83], "La13": [5.09, 5.6, 8.82], "La16": [-0.03, 4.03, 6.52], "La17": [2.1, 9.05, 9.51], "La18": [5.67, 0.38, 2.37], "La19": [8.08, 3.48, 8.05], "La20": [3.58, 3.26, 1.1], "O22": [7.4, 1.37, 9.51], "O23": [8.76, 8.0, 9.36], "O24": [3.84, 8.47, 0.37], "O26": [6.51, 7.7, 4.81], "O27": [5.18, 0.68, 6.46], "O28": [7.05, 0.22, 4.39], "O29": [8.68, 9.26, 4.8], "O30": [3.13, 6.97, 8.55], "O32": [4.58, 9.6, 6.66], "O33": [6.56, 8.4, 7.95], "O35": [6.8, 9.71, 3.05], "O36": [3.12, 5.11, 2.47], "O38": [2.74, 4.44, 9.32], "O39": [5.06, 1.55, 10.99], "O40": [10.51, 5.94, 10.73], "O41": [9.26, 3.59, 10.12], "O42": [4.46, 11.61, 4.09], "O44": [5.24, 5.09, 4.12], "O45": [10.74, 6.12, 2.71], "O46": [1.41, 7.61, 2.53], "O47": [10.27, 9.45, 6.91], "O48": [10.2, 1.01, 8.82], "O49": [5.5, 2.89, 2.35], "O50": [9.95, 5.03, 4.97], "O51": [5.0, 7.03, 2.29], "O52": [1.24, 3.47, 1.01], "O53": [7.0, 10.78, 6.77], "O54": [10.1, 2.63, 6.72], "O55": [5.63, 10.58, 9.04], "O56": [7.25, 5.0, 1.78], "O57": [7.28, 2.49, 0.67], "O58": [8.74, 7.38, 6.77], "O59": [2.5, 11.02, 8.37], "O60": [0.95, 5.76, 7.81], "O61": [6.07, 3.58, 9.55], "O62": [11.22, 12.33, 6.64], "O63": [1.23, 6.68, 10.21], "O64": [0.64, 5.49, 4.78], "O65": [9.18, 10.88, 10.04], "O66": [11.89, 3.87, 9.84], "O67": [11.47, 1.75, 0.52], "O68": [4.94, 10.77, 1.06], "O69": [2.79, 1.19, 5.41], "O70": [0.66, 1.84, 7.63], "O71": [4.22, 5.4, 6.6], "O72": [7.37, 5.92, 8.5], "O73": [11.46, 9.39, 10.1], "O74": [9.32, 9.06, 0.83], "O76": [10.67, 7.59, 5.03], "O77": [6.46, 7.84, 11.28], "O78": [1.11, 8.64, 7.5], "O80": [3.49, 1.99, 7.86], "O81": [4.53, 3.02, 5.53], "O83": [7.83, 1.02, 6.63], "O84": [4.5, 5.99, 11.06], "O85": [10.12, 0.51, 3.04], "O86": [7.96, 3.09, 3.25], "O87": [6.69, 4.37, 6.14], "O88": [8.31, 7.45, 2.97], "O89": [2.03, 2.0, 10.13], "O90": [10.2, 5.11, 8.25], "Si91": [5.85, 9.84, 7.6], "Si94": [3.98, 1.76, 6.33], "Si95": [6.98, 3.43, 2.0], "Si96": [10.32, 10.12, 10.95], "Si97": [2.02, 5.88, 9.05], "Si99": [6.4, 2.25, 10.41], "Si100": [11.0, 1.49, 7.52], "Si101": [7.84, 7.41, 8.17], "Si102": [4.93, 7.2, 0.68], "Si103": [0.67, 2.54, -0.16], "Si106": [4.15, 6.03, 3.28], "Si107": [10.97, 6.13, 4.3], "Si108": [9.6, 8.45, 5.87], "Si109": [5.14, 4.5, 5.66], "Si110": [6.62, 0.17, 5.95], "Al111": [2.05, 2.88, 8.49]}}, {"charge": "+1", "unpaired_electrons": 0, "carriers": "on or beside the defect", "lowest_of_the_charges_tried_at_fermi_levels": "above 4.53 eV", "formation_energy_in_r2scan_ev": -1.25, "correction_included_in_hse06_ev": 0.24, "bonds_of_the_added_Al": "O at 1.72, O at 1.79, O at 1.80, Si at 2.46 Å", "other_minima": [{"uncorrected_energy_over_this_in_hse06_ev": 0.36, "unpaired_electrons": 0}], "unpaired_electrons_tried_in_either_method": [0, 2], "starts": {"HSE06": 3, "r²SCAN": 31}, "largest_force_ev_per_angstrom": 0.015, "relaxed_positions_of_atoms_that_moved_over_0.15_angstrom": {"La1": [3.08, 0.24, 8.97], "La3": [2.49, 6.86, 6.12], "La5": [11.13, 7.52, 8.55], "La6": [0.49, 5.86, 1.29], "La7": [6.75, 10.99, 10.78], "La9": [8.14, 5.37, 3.78], "La10": [0.91, 10.38, 6.23], "La11": [8.35, 7.08, 11.54], "La12": [9.04, 1.59, 4.63], "La13": [5.21, 5.43, 8.97], "La14": [9.37, 1.16, 11.03], "La15": [0.74, 11.94, 2.26], "La16": [0.21, 3.71, 6.69], "La17": [2.26, 8.98, 9.37], "La19": [8.28, 3.76, 7.71], "La20": [3.53, 3.16, 1.48], "O22": [7.48, 0.81, 9.57], "O25": [1.64, 11.94, 4.49], "O26": [6.51, 7.74, 4.85], "O30": [3.25, 6.78, 8.62], "O31": [2.58, 10.86, -0.1], "O32": [4.52, 9.29, 6.62], "O33": [6.72, 8.64, 8.03], "O36": [3.34, 5.3, 2.19], "O37": [11.87, 10.13, 3.34], "O38": [4.24, 3.88, 10.45], "O39": [5.11, 1.11, 10.46], "O40": [10.36, 5.84, 10.86], "O45": [10.66, 5.93, 3.03], "O46": [1.25, 7.6, 2.4], "O48": [10.25, 0.78, 8.82], "O49": [5.67, 2.71, 2.3], "O50": [10.12, 4.85, 5.29], "O52": [1.16, 3.6, 1.09], "O53": [6.72, 10.95, 6.88], "O54": [10.12, 2.55, 6.74], "O55": [5.1, 10.53, 8.93], "O59": [2.18, 10.87, 8.09], "O60": [1.11, 5.59, 7.7], "O63": [1.17, 6.61, 10.1], "O64": [0.83, 5.25, 4.9], "O66": [11.86, 3.86, 9.91], "O67": [11.55, 1.73, 0.6], "O69": [2.81, 1.64, 5.43], "O70": [0.62, 1.49, 7.46], "O71": [4.65, 5.56, 6.53], "O72": [7.38, 5.99, 8.36], "O73": [11.63, 9.47, 9.88], "O76": [10.88, 7.43, 5.25], "O77": [6.68, 8.84, 11.62], "O79": [2.81, 1.2, 2.72], "O80": [3.35, 2.68, 7.8], "O81": [4.79, 3.22, 5.47], "O82": [2.56, 9.89, 2.37], "O84": [5.67, 6.71, 10.78], "O86": [8.22, 2.91, 2.85], "O87": [7.06, 4.46, 5.72], "O88": [8.2, 7.57, 2.81], "O89": [2.12, 2.16, 10.3], "O90": [10.33, 5.12, 8.29], "Si91": [5.66, 9.82, 7.59], "Si92": [2.76, 0.52, 4.2], "Si94": [3.98, 2.19, 6.38], "Si97": [2.06, 5.71, 9.05], "Si99": [6.42, 1.98, 10.04], "Si101": [7.88, 7.49, 8.1], "Si102": [5.28, 7.8, 0.65], "Si103": [0.66, 2.59, -0.07], "Si106": [4.35, 6.17, 3.07], "Si107": [11.13, 5.92, 4.57], "Si109": [5.47, 4.7, 5.46], "Si110": [6.42, 0.38, 6.21], "Al111": [2.96, 3.45, 9.38]}}]}